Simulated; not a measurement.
{"material": "amorphous SiO₂/largely crystalline HfO₂ with an oxide layer of 50% Nb and 50% Sn", "family": "dipole layers between amorphous silica and largely crystalline hafnia", "design": {"dopant": "Sn", "codopant": "Nb", "share": 50}, "added_cations_1e14_per_cm2": {"Nb": 3.63, "Sn": 3.63}, "method": "Learned potentials made this structure. NEP89 quenched the two films, and PET-MAD relaxed them, and then, with every mass set to 25 u, melted the middle of the stack at 5000 K, held it at 3200 K for 4.5 ps, cooled it to 1400 K in 9 ps and then to 100 K, and relaxed it. r²SCAN at 500 eV (PAW, Γ point, dipole correction) then relaxed it for up to 12 steps, towards 0.12 eV/Å. Atoms tagged 0 stayed where the potentials put them, and those tagged 2 moved as one body. The undoped stacks' and crystalline oxides' values were calculated beforehand in the DFT code, with the same PAW files. A threshold shift is the vacuum step of a blank, which is the same stack with a layer of HfO₂, less this stack's.", "check_against_measurements": "This method missed its check: for six elements, differences between mean shifts were 0.32 V off, where 0.25 was allowed and predicting no change gives 0.44. That supports a large change's direction, and not its size. The other quantities are unchecked. No measured shift was compared for Nb. No measured shift was compared for Sn.", "limits": "There is no silicon channel, gate metal or fixed charge, and the layer was put at the interface by hand. The potentials have no explicit long-range electrostatics. PET-MAD's energies favour large dipoles more than r²SCAN's do, so it probably exaggerates differences between layers. The slab's free faces can set its gap. The melt's height is fixed by an assumed volume for each oxide, which the added thickness mostly repeats.", "note": "This is one small glass. Its step scatters from glass to glass by 0.6 to 1.2 V, depending on the layer, so only the mean of many is a prediction. A state's shares are as the DFT code divides it among the atoms, and another division would give other shares.", "zero_of_the_shifts": "The blank only adds HfO₂ to HfO₂, which should shift nothing, yet its vacuum step lies 0.26 ± 0.05 V from that of the stack with no layer, for an unknown cause. So the zero of these shifts is unsure by about that much, and those from the blank were mostly more negative than the measured ones. This layer's mean shift is negative from the blank and positive from the stack with no layer, so the calculation doesn't show which way it moves a threshold.", "threshold_shift_of_all_cells_V": {"mean": -0.095, "standard_error": 0.073, "cells": 119, "mean_from_the_stack_with_no_layer": 0.182}, "r2SCAN": {"vacuum_step_hafnia_less_silica_eV": -2.533, "slab_gap_eV": 2.828, "highest_filled_state_shares": {"Si": 0.04, "O": 0.95, "Hf": 0.0, "Nb": 0.0, "Sn": 0.01}, "lowest_empty_state_shares": {"Si": 0.01, "O": 0.41, "Hf": 0.05, "Nb": 0.37, "Sn": 0.16}, "threshold_shift_V": 1.137, "largest_force_left_eV_per_angstrom": 0.111, "dopants": {"Nb": {"effective_coordination_number": 4.55, "oxygen_bond_angstrom": 1.924, "share_of_its_oxygens_on_Si": 0.11, "share_of_its_oxygens_on_Hf": 0.68}, "Sn": {"effective_coordination_number": 5.01, "oxygen_bond_angstrom": 2.028, "share_of_its_oxygens_on_Si": 0.32, "share_of_its_oxygens_on_Hf": 0.47}}, "Si_O_Si_bridges": 44, "oxygens_on_one_Si": 8, "O_O_bonds": 0}, "structure_from_the_learned_potentials": {"cell_angstrom": [10.5, 10.5, 30.0], "elements": "Si O O Si O O O O O O O O O O Si O O O O Si O Si O Si O O O Si O O Si O Si Si O O O O O Si O O Si Si Si Si Si O O O O O O Si Si O O O Si Si Si Si O O O O O O Si Si O O O O Hf O O Hf Hf O O Hf O O O O O Hf Hf O O Hf Hf O O Hf O O O O O Hf O O O Hf Hf Hf O O Hf O O O Hf O O O O O O O O Hf O Hf Hf Hf Hf O O O O O O O O Hf Hf Hf Hf O O O O Nb O O O O Nb Sn O O O O O Nb Sn Sn O O O O O Nb O Sn O O", "tags": "10011111001101001000000010101101100110010001010000011001001111001111100122122122222111111222112121112121222112121222112211221121211122121222111111111111111111111111111111", "positions_angstrom": [[5.435, 5.213, 10.143], [6.033, 1.217, 6.532], [3.886, 8.082, 8.848], [3.02, 3.367, 11.15], [1.263, 8.733, 12.589], [1.041, 6.283, 12.022], [9.9, 0.617, 10.263], [6.769, 4.408, 10.765], [4.447, 2.524, 8.259], [1.002, 2.716, 5.495], [3.657, 2.91, 12.548], [8.467, 2.347, 11.771], [8.086, 0.843, 8.218], [1.506, 7.956, 10.017], [3.244, 1.565, 8.788], [6.092, 9.52, 8.064], [1.523, 3.879, 11.43], [9.304, 9.105, 8.267], [6.905, 5.936, 6.261], [1.547, 9.244, 6.099], [5.449, 5.414, 8.511], [9.769, 4.477, 8.728], [0.288, 3.91, 7.628], [2.596, 6.413, 6.222], [9.049, 0.161, 12.841], [10.462, 9.365, 5.82], [7.784, 9.704, 10.419], [6.982, 0.121, 7.234], [6.468, 8.216, 12.625], [4.06, 4.406, 10.484], [2.14, 1.703, 6.11], [4.773, 6.281, 16.884], [2.644, 8.884, 13.428], [4.805, 9.402, 9.035], [7.857, 9.764, 6.166], [8.876, 3.418, 9.524], [0.357, 0.608, 14.849], [8.753, 5.523, 8.038], [1.642, 5.239, 5.624], [3.821, 2.866, 14.119], [5.622, 3.816, 6.36], [9.032, 7.354, 6.203], [8.516, 5.862, 6.474], [9.666, 1.224, 11.778], [4.952, 2.414, 6.708], [1.47, 1.06, 13.774], [9.152, 8.893, 6.632], [4.192, 6.049, 6.203], [2.104, 0.169, 5.558], [2.278, 7.878, 5.517], [9.487, 4.816, 5.613], [2.866, 2.018, 10.266], [9.637, 7.918, 11.316], [5.515, 5.344, 6.875], [2.284, 7.912, 8.599], [5.134, 9.324, 10.614], [2.138, 6.531, 7.777], [2.01, 1.713, 7.746], [8.792, 10.297, 9.321], [0.723, 7.756, 11.429], [0.383, 5.012, 11.315], [8.263, 3.762, 10.998], [3.814, 0.082, 8.626], [1.738, 9.137, 7.703], [0.211, 5.315, 9.735], [0.635, 1.582, 12.467], [5.307, 6.647, 10.888], [9.771, 3.424, 17.094], [5.184, 8.078, 11.668], [0.465, 4.179, 6.038], [3.65, 2.209, 5.761], [3.858, 8.198, 12.613], [7.266, 10.083, 24.438], [2.018, 3.072, 24.456], [7.525, 8.349, 20.399], [2.019, 10.076, 24.444], [4.462, 6.569, 24.505], [2.272, 8.295, 20.294], [5.891, 3.072, 22.964], [9.706, 3.076, 24.502], [7.266, 3.079, 24.432], [0.646, 10.077, 22.972], [9.708, 6.579, 24.496], [1.19, 1.624, 18.644], [3.96, 4.762, 18.741], [6.217, 10.028, 20.888], [4.513, 2.942, 16.917], [5.028, 2.952, 19.043], [7.546, 4.879, 20.452], [2.018, 6.579, 24.454], [4.462, 3.067, 24.5], [0.648, 3.078, 22.981], [2.391, 4.814, 20.38], [0.923, 2.996, 20.846], [10.031, 4.826, 22.686], [2.277, 1.372, 20.39], [2.055, 8.324, 22.492], [6.734, 5.627, 18.604], [6.074, 8.494, 18.846], [2.114, 6.145, 16.671], [7.303, 8.326, 22.487], [10.094, 6.55, 19.213], [10.029, 8.328, 22.68], [9.004, 4.77, 19.056], [2.058, 4.829, 22.499], [8.561, 8.327, 24.069], [3.31, 1.319, 24.077], [7.635, 1.213, 20.38], [3.453, 6.601, 20.423], [7.304, 4.834, 22.483], [2.63, 1.434, 17.058], [4.461, 10.069, 24.502], [6.892, 3.143, 17.866], [9.708, 10.077, 24.495], [8.558, 1.327, 24.066], [7.301, 1.327, 22.48], [9.526, 9.848, 16.874], [6.106, 6.575, 20.812], [10.03, 1.33, 22.682], [4.775, 1.32, 22.68], [3.519, 9.996, 20.293], [8.657, 3.001, 20.662], [4.78, 4.823, 22.689], [3.31, 8.319, 24.078], [5.159, 2.064, 14.478], [4.993, 6.669, 18.972], [8.558, 4.826, 24.069], [10.07, 9.953, 18.845], [5.892, 10.073, 22.97], [6.143, 3.234, 20.715], [8.586, 8.794, 14.339], [8.966, 8.241, 18.894], [2.054, 1.332, 22.492], [4.778, 8.32, 22.687], [6.111, 1.072, 18.964], [7.268, 6.578, 24.448], [8.742, 10.016, 20.548], [0.649, 6.577, 22.977], [5.897, 6.573, 22.974], [3.313, 4.82, 24.082], [10.124, 3.009, 19.187], [0.966, 10.062, 20.598], [3.834, 4.377, 14.776], [0.925, 6.674, 20.83], [9.106, 1.255, 18.874], [9.079, 10.348, 15.163], [8.691, 6.586, 20.737], [4.365, 10.442, 17.127], [0.979, 4.844, 18.967], [3.575, 8.209, 18.45], [4.885, 10.067, 18.85], [6.42, 2.517, 15.927], [1.008, 8.096, 18.614], [3.464, 3.095, 20.589], [0.354, 4.649, 14.698], [9.674, 6.095, 17.05], [7.212, 4.292, 15.468], [3.664, 4.854, 16.595], [2.286, 8.254, 16.864], [8.017, 4.774, 17.196], [2.568, 8.279, 14.925], [1.744, 10.16, 17.11], [9.346, 4.71, 11.79], [2.437, 2.102, 14.712], [2.678, 0.017, 13.471], [0.529, 4.74, 16.396], [7.66, 1.032, 15.51], [8.229, 8.922, 12.234], [3.647, 1.455, 18.836], [2.066, 3.534, 16.866]]}, "structure_after_r2SCAN": {"cell_angstrom": [10.5, 10.5, 30.0], "elements": "Si O O Si O O O O O O O O O O Si O O O O Si O Si O Si O O O Si O O Si O Si Si O O O O O Si O O Si Si Si Si Si O O O O O O Si Si O O O Si Si Si Si O O O O O O Si Si O O O O Hf O O Hf Hf O O Hf O O O O O Hf Hf O O Hf Hf O O Hf O O O O O Hf O O O Hf Hf Hf O O Hf O O O Hf O O O O O O O O Hf O Hf Hf Hf Hf O O O O O O O O Hf Hf Hf Hf O O O O Nb O O O O Nb Sn O O O O O Nb Sn Sn O O O O O Nb O Sn O O", "tags": "10011111001101001000000010101101100110010001010000011001001111001111100122122122222111111222112121112121222112121222112211221121211122121222111111111111111111111111111111", "positions_angstrom": [[5.447, 5.171, 10.127], [6.033, 1.217, 6.532], [3.886, 8.082, 8.848], [3.025, 3.35, 11.119], [1.208, 8.696, 12.542], [0.978, 6.256, 12.047], [9.937, 0.578, 10.221], [6.754, 4.326, 10.75], [4.447, 2.524, 8.259], [1.002, 2.716, 5.495], [3.738, 2.786, 12.439], [8.482, 2.273, 11.729], [8.086, 0.843, 8.218], [1.498, 7.915, 10.01], [3.244, 1.565, 8.788], [6.092, 9.52, 8.064], [1.554, 3.868, 11.497], [9.304, 9.105, 8.267], [6.905, 5.936, 6.261], [1.547, 9.244, 6.099], [5.449, 5.414, 8.511], [9.769, 4.477, 8.728], [0.288, 3.91, 7.628], [2.596, 6.413, 6.222], [9.102, 0.092, 12.794], [10.462, 9.365, 5.82], [7.782, 9.733, 10.411], [6.982, 0.121, 7.234], [6.446, 8.224, 12.619], [4.042, 4.416, 10.47], [2.14, 1.703, 6.11], [4.784, 6.107, 16.702], [2.631, 8.782, 13.313], [4.805, 9.402, 9.035], [7.857, 9.764, 6.166], [8.88, 3.395, 9.501], [0.438, 0.518, 14.783], [8.753, 5.523, 8.038], [1.642, 5.239, 5.624], [3.91, 2.709, 13.997], [5.622, 3.816, 6.36], [9.032, 7.354, 6.203], [8.516, 5.862, 6.474], [9.695, 1.172, 11.728], [4.952, 2.414, 6.708], [1.52, 0.954, 13.669], [9.152, 8.893, 6.632], [4.192, 6.049, 6.203], [2.104, 0.169, 5.558], [2.278, 7.878, 5.517], [9.487, 4.816, 5.613], [2.811, 2.017, 10.24], [9.591, 7.852, 11.24], [5.515, 5.344, 6.875], [2.284, 7.912, 8.599], [5.149, 9.303, 10.608], [2.138, 6.531, 7.777], [2.01, 1.713, 7.746], [8.797, 10.295, 9.297], [0.677, 7.702, 11.388], [0.373, 4.957, 11.344], [8.257, 3.699, 10.974], [3.814, 0.082, 8.626], [1.738, 9.137, 7.703], [0.217, 5.268, 9.765], [0.674, 1.518, 12.4], [5.386, 6.608, 10.867], [9.739, 3.292, 16.91], [5.194, 8.033, 11.625], [0.465, 4.179, 6.038], [3.65, 2.209, 5.761], [3.818, 8.066, 12.498], [7.225, 9.942, 24.232], [1.977, 2.931, 24.249], [7.489, 8.206, 20.199], [1.977, 9.936, 24.237], [4.42, 6.428, 24.298], [2.246, 8.137, 20.112], [5.849, 2.931, 22.758], [9.664, 2.935, 24.295], [7.224, 2.939, 24.225], [0.604, 9.937, 22.765], [9.666, 6.438, 24.289], [1.136, 1.47, 18.448], [3.944, 4.618, 18.573], [6.168, 9.888, 20.68], [4.511, 2.786, 16.763], [4.975, 2.787, 18.865], [7.506, 4.73, 20.242], [1.977, 6.438, 24.248], [4.42, 2.926, 24.293], [0.606, 2.938, 22.774], [2.363, 4.666, 20.177], [0.882, 2.856, 20.64], [9.99, 4.686, 22.48], [2.226, 1.223, 20.183], [2.013, 8.184, 22.285], [6.748, 5.554, 18.403], [6.044, 8.353, 18.656], [2.099, 6.0, 16.493], [7.261, 8.186, 22.28], [10.053, 6.404, 19.024], [9.988, 8.187, 22.474], [8.976, 4.629, 18.864], [2.016, 4.689, 22.292], [8.519, 8.187, 23.862], [3.269, 1.179, 23.87], [7.588, 1.086, 20.175], [3.418, 6.462, 20.23], [7.263, 4.694, 22.276], [2.605, 1.285, 16.856], [4.42, 9.929, 24.296], [6.893, 3.037, 17.738], [9.666, 9.936, 24.288], [8.516, 1.186, 23.859], [7.26, 1.187, 22.274], [9.591, 9.679, 16.726], [6.063, 6.427, 20.613], [9.988, 1.19, 22.475], [4.733, 1.18, 22.474], [3.475, 9.839, 20.086], [8.624, 2.868, 20.466], [4.738, 4.682, 22.483], [3.269, 8.178, 23.871], [5.236, 1.896, 14.354], [4.971, 6.531, 18.774], [8.516, 4.686, 23.862], [10.04, 9.828, 18.692], [5.851, 9.932, 22.763], [6.105, 3.082, 20.528], [8.633, 8.678, 14.235], [8.938, 8.103, 18.724], [2.013, 1.191, 22.286], [4.737, 8.18, 22.48], [6.072, 0.931, 18.76], [7.226, 6.438, 24.242], [8.692, 9.884, 20.371], [0.607, 6.437, 22.771], [5.855, 6.432, 22.768], [3.272, 4.68, 23.876], [10.08, 2.862, 18.982], [0.926, 9.914, 20.419], [3.897, 4.225, 14.634], [0.885, 6.532, 20.634], [9.053, 1.11, 18.685], [9.146, 10.237, 15.036], [8.652, 6.431, 20.546], [4.383, 10.317, 16.927], [0.958, 4.706, 18.768], [3.556, 8.058, 18.247], [4.845, 9.918, 18.649], [6.453, 2.36, 15.821], [0.984, 7.938, 18.428], [3.421, 2.937, 20.396], [0.357, 4.452, 14.52], [9.66, 5.964, 16.867], [7.197, 4.136, 15.302], [3.657, 4.706, 16.43], [2.228, 8.094, 16.707], [7.999, 4.675, 17.002], [2.575, 8.146, 14.8], [1.771, 10.002, 16.98], [9.334, 4.631, 11.793], [2.525, 1.965, 14.601], [2.726, -0.092, 13.363], [0.521, 4.589, 16.212], [7.744, 0.922, 15.414], [8.214, 8.873, 12.168], [3.598, 1.295, 18.646], [2.05, 3.391, 16.708]]}, "run_times": ["melt and quench of 2 cells with the learned potential PET-MAD, 64 runs (170 atoms): 2,131 to 8,545 s each on 4 vCPUs (AMD EPYC, Intel Xeon).", "r²SCAN relaxation, 128 runs (170 atoms): 104 to 881 s each on 16 vCPUs (AMD EPYC, Intel Xeon).", "HSE06 single point, 3 runs (170 atoms): 659 to 1,040 s each on 16 vCPUs (AMD EPYC, Intel Xeon)."]}